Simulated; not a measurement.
{"formula": "Sc2ZrNiCu2In3", "space_group": "Amm2", "property": "optical response and colour of a metal", "method": {"name": "r²SCAN", "program": "dft", "known_error": "In our tests on 21 metals, its reflectance near 633 nm missed the measured one by 4 percentage points in the median, but by 19 to 28 in copper, TiN and AuAl₂, and in an earlier test by 38 in VN."}, "notes": ["The spectrum is that of independent particles, without local fields or spin–orbit coupling. The free electrons' damping isn't calculated, but taken as 0.1 eV. The transitions between bands are smeared by 0.1 eV, and their lifetimes, which would smooth peaks and dips, are left out.", "A reflectance is a flat surface's at normal incidence, and the colour is that of its mirror reflection in daylight. They and ε are means over polarisations. The film is free-standing and has that mean ε, and the sunlight is AM1.5G. The sphere is far smaller than the wavelength, and a value for a range is a mean over photon energy.", "r²SCAN puts the filled d bands of Cu too high, so any transitions from them begin too low, in a true metal by some tenths of an eV.", "The lowest plasmon is taken as the first energy at which ε₁ rises through zero with an ε₂ under 2, or under 5 if that zero is sharp. The strongest peak of energy loss can lie far higher. Over 8 eV ε₁ often grazes zero, so the plasmon can be many eV wide, and another zero could have counted. Its energy hasn't been tested against measurement."], "structure": {"cell": {"a": 3.558, "b": 12.641, "c": 7.259}, "sites": [["Sc", "4d", 0, 0.1993, 0], ["Zr", "2a", 0, 0, 0.4024], ["Ni", "2a", 0, 0, 0.7961], ["Cu", "4e", 0.5, 0.1658, 0.3013], ["In", "2b", 0.5, 0, 0.0622], ["In", "4e", 0.5, 0.1328, 0.6698]], "relaxed_in": "r²SCAN", "starting_structure": "a calculated one from the Open Quantum Materials Database"}, "values": {"unscreened_plasma_energy_of_free_electrons_eV": 2.71, "least_unscreened_plasma_energy_over_polarisations_eV": 1.21, "polarisation_of_plasmon_and_onset": "along a", "lowest_plasmon_eV": 13.44, "interband_onset_eV": null, "reflectance_percent": {"450 nm": 50, "550 nm": 54, "633 nm": 57, "650 nm": 57}, "permittivity_at_633_nm": {"ε1": -0.36, "ε2": 25}, "interband_ε2": {"0.5 eV": 32, "0.75 eV": 30, "1 eV": 24, "1.25 eV": 31, "1.5 eV": 30, "2 eV": 24, "3 eV": 13, "5 eV": 8.2}, "plasmonic_quality_−ε1/ε2_at_633_nm": 0.01, "colour_CIELAB": {"L*": 78, "a*": 2, "b*": 5, "C*": 6}, "sunlight_absorbed_by_an_opaque_piece_percent": 45, "daylight_through_a_10_nm_film_percent": 24, "width_of_hyperbolic_range_eV": 0.0, "absorption_of_a_small_sphere_in_water_um2_per_um3": {"400 to 700 nm": 15, "700 to 1350 nm": 4.1}, "mean_interband_ε2_from_800_to_2500_nm": 29}, "ground_state": {"method": "r²SCAN", "program": "dft", "energy_above_hull_meV_per_atom": 17, "magnetic_order": "none"}, "notes_on_the_results": {"notes": ["The free electrons' plasma energy is 2.71 eV (4.2 along a, 1.6 along b and 1.2 along c). The plasmon is given for light polarised along a, where the crystal conducts best. That polarisation's ε₁ first rises through zero at 0.81 eV, but with an ε₂ of 17 that is too damped to count as a plasmon. The lowest zero that is sharp, or has little loss, is the plasmon at 13.44 eV.", "Up to 8 eV, the mean ε₂ of the transitions between bands has a local peak of 32 at 1.4 eV. For light polarised along a, the ε₂ of the transitions between bands is already over 1 at 0.3 eV, the lowest energy that is looked at, so no onset is given. A clear window, in which it stays under 1 just above the plasmon, is looked for only where the plasmon lies under 5 eV.", "At 633 nm, by axis, ε is 2.7 + 21i along a, −2.1 + 28i along b and −1.7 + 25i along c. Depending on the polarisation, it reflects 52% along a, 60% along b and 58% along c, a contrast of 8 points.", "The absorption of a small sphere of it in water has no strong, clear peak between 0.5 and 5 eV, but rises to 61 μm² per μm³ by 5 eV. The sphere's plasmon needs ε₁ near −3.5 and a small ε₂.", "From 2.70 eV to 3.23 eV, ε₁ is negative for one polarisation and positive for another, and that is the widest of several such stretches. But to count as hyperbolic it has to be larger in size than ε₂ in both, and no such range is 0.05 eV wide. Within that stretch it comes nearest at 3.05 eV, where ε is 0.57 + 14i along a, 1.3 + 12i along b and −1.5 + 13i along c."]}, "run_times": {"this_property": ["r²SCAN single point with independent-particle optics (9 atoms, 360 k-points, 180-point k-mesh for the optics, 135 bands, k·p interpolation between the k-points): 1.8 min on 4 vCPUs (AMD EPYC)."]}}